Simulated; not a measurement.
{"formula": "Cs2AgAsCl6", "space_group": "Fm-3m", "property": "spin–orbit splittings at the band edges", "method": {"name": "r²SCAN with spin–orbit coupling", "program": "dft", "known_error": "In our tests on 11 semiconductors with no atom heavier than tellurium, r²SCAN's split-off energies were typically 5% under the measured ones (in Carrier and Wei, arXiv:cond-mat/0403409), while its gaps are usually too narrow, and its spin splittings have had only one test against measurement (Sakano et al., arXiv:1205.3005)."}, "notes": ["The bands, and so the gap, were made self-consistent with spin–orbit coupling, with no atom moved.", "The crystal has an inversion, which with time reversal keeps every level twofold, so no band's spins are split.", "The remaining notes are on the crystal's structure and ground state.", "r²SCAN+rVV10 puts Cu's and Ag's filled d levels too high, so such a compound's gap is typically 1 to 2 eV too narrow, and can close."], "structure": {"cell": {"a": 10.344}, "sites": [["Cs", "8c", 0.25, 0.25, 0.25], ["Ag", "4a", 0, 0, 0], ["As", "4b", 0.5, 0.5, 0.5], ["Cl", "24e", 0.2581, 0, 0]], "relaxed_in": "r²SCAN+rVV10", "starting_structure": "a calculated one from the Alexandria database"}, "values": {"r²SCAN_gap_without_the_coupling_eV": 1.43, "r²SCAN_gap_with_the_coupling_eV": 1.42, "valence_top_at": "X", "conduction_bottom_at": "L", "valence_spin_splitting_meV": 0, "valence_spin_splitting_coefficient_α_eV_Å": 0, "conduction_spin_splitting_meV": 0, "conduction_spin_splitting_coefficient_α_eV_Å": 0}, "ground_state": {"method": "r²SCAN+rVV10", "program": "dft", "energy_above_hull_meV_per_atom": 0, "magnetic_order": "none"}, "notes_on_the_results": {"notes": ["Without the coupling, neither edge is a threefold level that lies clear of the other bands, so no split-off energy is given."]}, "run_times": {"this_property": ["r²SCAN single point, 2 runs (10 atoms): 5 s (4×4×4 k-mesh) and 5 s (5×5×5 k-mesh) on 4 vCPUs (AMD EPYC).", "r²SCAN single point with band energies, 2 runs (10 atoms, 4×4×4 k-mesh): 6 s (bands at 14 k-points) and 8 s (bands at 22 k-points) on 4 vCPUs.", "r²SCAN+SOC single point with band energies (10 atoms, 4×4×4 k-mesh, with a search for the band edges over many further k-points): 13 s on 16 vCPUs (Intel Xeon).", "Together these used 5.1 vCPU-minutes."]}}